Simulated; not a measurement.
{"formula": "Y3O2N", "space_group": "Pnma", "property": "plasma frequency and Fermi velocity", "method": {"name": "r²SCAN", "program": "The DFT code and BoltzTraP2 26.3.1", "known_error": "In our tests on 28 metals, its plasma frequencies missed the measured ones by 13% in the median and were mostly too high, most of all in the magnets Fe and FeSn, at 1.7 and 2.6 times the measured."}, "notes": ["BoltzTraP2 interpolated the bands from 13689 irreducible k-points. The sums over the Fermi surface are at 300 K, without spin–orbit coupling. The plasma frequency is Drude's, unscreened. All electrons are taken to have one mean free path λ, which isn't calculated. Correlations that make electrons heavier are left out."], "values": {"plasma_frequency_eV": 5.79, "rms_fermi_velocity_1e5_m_per_s": 8.22, "resistivity_times_mean_free_path_1e-16_ohm_m2": 12.4, "lowest_plasma_frequency_eV": 5.4, "highest_plasma_frequency_eV": 6.17, "resistivity_times_mean_free_path_along_best_axis_1e-16_ohm_m2": 10.8, "resistivity_times_mean_free_path_along_worst_axis_1e-16_ohm_m2": 14.4}, "structure": {"cell": {"a": 6.823, "b": 4.829, "c": 10.229}, "sites": [["Y", "4c", 0.1215, 0.25, 0.0806], ["Y", "4c", 0.1247, 0.25, 0.7508], ["Y", "4c", 0.1287, 0.25, 0.4193], ["O", "4c", 0.3752, 0.25, 0.2504], ["O", "4c", 0.3762, 0.25, 0.9168], ["N", "4c", 0.3725, 0.25, 0.5837]], "relaxed_in": "r²SCAN", "starting_structure": "a calculated one from the Alexandria database"}, "ground_state": {"method": "r²SCAN", "program": "dft", "energy_above_hull_meV_per_atom": 94, "magnetic_order": "none"}, "notes_on_the_results": {"notes": ["The plasma frequency is 6.17 eV along b, 5.77 along a and 5.40 along c, with a root mean square of 5.79. On their own k-mesh, these sums have 0.27 states per eV and atom at the Fermi level.", "The resistivity times λ is 10.8 × 10⁻¹⁶ Ω m² along b, 12.5 along a and 14.4 along c, with a harmonic mean of 12.4."]}, "run_times": {"this_property": ["r²SCAN single point with band energies, 26 runs (24 atoms, 140 k-points): from 17 s (bands at 320 k-points) to 2.9 min (bands at 1,369 k-points) on 16 vCPUs, summing to 31 min.", "BoltzTraP2, band interpolation and Boltzmann transport, 5 runs (24 atoms, 10 bands): from 6 s (48 irreducible k-points) to 27 s (1,890 irreducible k-points) on 4 vCPUs, summing to 59 s.", "BoltzTraP2, band interpolation and Boltzmann transport, 2 runs (24 atoms, 10 bands): 1.8 min (5,023 irreducible k-points) and 31 min (13,689 irreducible k-points) on 32 vCPUs.", "Together these used 26 vCPU-hours."]}}